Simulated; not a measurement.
{"formula": "Ba2BiTe", "space_group": "Cmcm", "property": "magnetic ground state among collinear orders", "method": {"name": "r²SCAN+rVV10", "program": "dft", "known_error": "On metals with no moment on V to Ni or in an f shell in our tests, it told rightly whether a magnet has a net moment or is an antiferromagnet in 4 of 7, gave moments to 7 of 18 that have no magnetic order, and made weak magnets' moments several times too large. Its competing phases and elements may have used any of our builds. Put on one zero, their energies agreed within 0.13 meV per atom in nine of ten, but about one magnetic run in fifty ended in another state."}, "notes": ["The moments are spins alone, and a site's is that within a sphere whose radius is about 0.4 of its atom's shortest bond.", "A label such as Ba2 counts that element's sites, in the structure's order.", "The values with spin–orbit coupling rest on a further run, with no atom moved and the spins started along c. All the others leave it out.", "r²SCAN+rVV10 can give a metal moments that are too large, or that the real one lacks, and can choose the wrong order."], "caution": "Some of these results are doubtful; see the notes after them.", "values": {"magnetic_order": "antiferromagnetic", "kind_of_order_is_decided_in_this_method": true, "net_moment_μB_per_formula_unit": 0.0, "site_moments_μB": {"Ba2": [0.03, -0.03], "Bi": [0.39, -0.39]}, "with_spin_orbit": {"sizes_of_spin_moments_μB": {"Bi": 0.0}}, "without_it_on_the_same_k_points": {"sizes_of_spin_moments_μB": {"Bi": 0.38}}, "list_of_orders": [{"order": "the ground state's order (spins opposed in none of the Bi–Bi pairs at 3.53 Å, all at 4.99 Å and half at 11.63 Å)", "energy_meV_per_magnetic_atom": -13.7}, {"order": "spins opposed in none of the Bi–Bi pairs at 3.53 Å, none at 4.99 Å and all at 11.63 Å", "energy_meV_per_magnetic_atom": -0.9}, {"order": "parallel spins", "energy_meV_per_magnetic_atom": 0}, {"order": "spins opposed in half of the Bi–Bi pairs at 3.53 Å, none at 4.99 Å and half at 11.63 Å (0.2 μB on Bi)", "energy_meV_per_magnetic_atom": 17.0}]}, "structure": {"cell": {"a": 4.97, "b": 27.119, "c": 5.074}, "sites": [["Ba", "4c", 0, 0.0611, 0.25], ["Ba", "4c", 0, 0.3159, 0.25], ["Bi", "4c", 0, 0.4546, 0.25], ["Te", "4c", 0, 0.1878, 0.25]], "relaxed_in": "r²SCAN+rVV10", "starting_structure": "a calculated one from the Alexandria database"}, "ground_state": {"method": "r²SCAN+rVV10", "program": "dft", "energy_above_hull_meV_per_atom": 89}, "notes_on_the_results": {"notes": ["By their coarse meshes of k-points, the list's energies can be several meV off.", "Spins are parallel out to 3.54 Å, and opposed in all of the Bi–Bi pairs at 4.97 Å and in none at 5.07 Å. The spins form alternating (110) layers, 4.9 Å apart.", "This is the lowest state found from nine collinear starts. The list's distances and energies, per Bi, are from rougher runs with fewer k-points, on the structure relaxed from parallel spins. With the two compared states relaxed and with the full k-points, this state lies 16.3 meV per Bi below parallel spins. The list leaves out further states, from +23 up.", "The ground state's bands, in r²SCAN+rVV10, touch or overlap only slightly, and that functional can close a real gap.", "Spin–orbit coupling takes the ground state's density of states at the Fermi level from 0.10 to 0.31 per eV per atom.", "The moments vanish in a run with spin–orbit coupling, so the magnetic order that is given may exist only without it."]}}